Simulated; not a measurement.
{"formula": "Mg2OSe", "space_group": "Pmmn", "property": "point defect", "of": {"defect": "Li on Mg's site", "site": ["Mg", "2a", 0.25, 0.25, 0.1697]}, "method": {"name": "r²SCAN supercell at one k-point, searched from several starting structures in PBEsol, corrected for its size, and set against HSE06's band edges", "program": "VASP 6.6.1, with our DFT code for the band edges and the permittivity, and pydefect 0.10.1 for the correction", "known_error": "Twenty-four acceptors' levels were 0.26 eV from measured ones on average, and mostly too deep; formation energies were 0.5 eV off for Schottky and Frenkel pairs, nearly all in halides, and a like calculation of neutral oxygen vacancies was 0.8 eV off."}, "notes": ["Aligned by the mean electrostatic potential, HSE06's valence-band top lies 0.36 eV below r²SCAN's, and its conduction-band bottom 0.12 eV below r²SCAN's, whose gap is 3.33 eV with the supercell's settings. Unless it is said below, a deep level stays put while those edges move, so its depth changes by that edge's shift.", "The remaining notes are on the crystal's structure and ground state.", "The gap in r²SCAN is typically 20 to 30% too narrow, by our tests."], "caution": "Some of these results are doubtful; see the notes after them.", "values": {"host_band_gap_eV": 3.57, "stable_charges": [0, -1], "transition_levels": [{"charges": "0/-1", "above_valence_band_eV": 0.05, "below_conduction_band_eV": 3.52, "kind": "shallow acceptor"}], "formation_energy_with_fermi_level_at_valence_band_top_eV": {"0": 1.28, "-1": 1.33}, "formation_energy_with_fermi_level_in_mid_gap_eV": -0.45, "growth_for_these_energies": {"favours_the_defect": "most", "chemical_potentials_from_elements_at_0_K_eV": {"Li": -2.13, "Mg": -2.91}, "in_equilibrium_with": ["the phases into which the crystal would decompose, in its place", "solid MgSe from the Materials Project", "solid Li₂Se from the Materials Project", "solid MgSe₂ from the Materials Project"]}}, "structure": {"origin_choice": 2, "cell": {"a": 3.684, "b": 4.047, "c": 8.092}, "sites": [["Mg", "2a", 0.25, 0.25, 0.1697], ["Mg", "2b", 0.25, 0.75, 0.4538], ["O", "2a", 0.25, 0.25, 0.4237], ["Se", "2a", 0.25, 0.25, 0.8339]], "relaxed_in": "r²SCAN", "starting_structure": "a calculated one from the Alexandria database"}, "ground_state": {"method": "r²SCAN", "program": "our DFT code", "energy_above_hull_meV_per_atom": 71, "magnetic_order": "none"}, "notes_on_the_results": {"notes": ["Charges from +1 to −1 were calculated, in a supercell of 64 atoms whose images lie 10.9 Å apart. There, at one mean-value k-point, away from Γ, VASP relaxed ten defect structures with PBEsol, and then, with r²SCAN, the best at each charge that the defect held. A relaxation stops, often at its first step in the second functional, once it is predicted to gain under 4 meV more in the first or 8 meV in the second, and that gain is counted. One that runs out of steps may have up to 50 meV left. The size correction (after Kumagai and Oba) uses a static permittivity of 12.6 to 15.2 by axis. Of two sites it is on the one that is lowest at a charge of −1, by 0.26 eV in PBEsol. Its other charges were started only there, and on another site its levels may differ.", "The level (0/−1) is shallow: no deeper state of its hole was found by a search that began in PBEsol, and a hydrogen-like model with a calculated band mass of 0.68 free-electron masses binds it by roughly 0.047 eV.", "At a charge of −1, it has 1 O at 2.02 Å and 5 Se at 2.76 to 2.84 Å, where Mg had 1 O at 2.06 Å and 5 Se at 2.73 Å.", "These energies put the crystal 71 meV per atom above its competing phases of other formulas, so it is taken as level with them, which narrows the chemical potentials' range or fixes them.", "With the Fermi level at the valence-band top, the formation energy is 5.41 eV at a charge of +1. By these runs that charge is never stable, and in a larger cell the defect may not keep it.", "O₂ is taken as no richer than at 1000 K and 1 bar, and all else is at 0 K. With the Fermi level less than 2.24 eV below the conduction-band bottom its energy is below zero, so it would form until it had pushed the Fermi level back. No growth is in equilibrium with so unstable a crystal. Its own atoms' chemical potentials are on average 0.07 eV higher than those that are used, and one element's may be many times that, which would shift the formation energies, but not the levels.", "Only the nearest neighbours are listed, so longer bonds may be left out. HSE06 often makes so wide a gap too narrow, by a few tenths of an eV or, in the widest, by over 2 eV, so levels may lie further from one edge or both than is given, and one just inside the true gap may be missed. The edges' error also passes into the formation energies of charged states, and of those with a shallow or localised carrier."]}, "run_times": {"this_property": ["Our DFT code, r²SCAN single point (8 atoms, 72 k-points): 5 s on 4 vCPUs (Intel Xeon 6975P-C).", "Our DFT code, HSE06 single point with band energies (8 atoms, 75 k-points, bands at 3 k-points): 28 s on 16 vCPUs (Intel Xeon).", "Our DFT code, r²SCAN single point with band energies (8 atoms, 160 k-points, bands at 4 k-points): 5 s on 4 vCPUs (AMD EPYC 9R45).", "Our DFT code, r²SCAN DFPT Γ-point phonons, permittivity and Born charges with their ground state (8 atoms, 72 k-points, 500-point k-mesh for the density and further k-points of its own for the field's response): 26 s on 16 vCPUs (AMD EPYC).", "pydefect, finite-size charge corrections, 10 runs: 2 to 3 s each on 4 vCPUs (AMD EPYC), summing to 22 s.", "Its runs, timed or not, include those on the perfect crystal, and any on an element, but not those behind its hull of competing phases."]}}